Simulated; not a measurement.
{"formula": "BeZnGe2As4", "space_group": "I-42m", "property": "point defect", "of": {"defect": "Ni on Zn's site"}, "method": {"name": "r²SCAN supercell at one k-point, searched from several starting structures in PBEsol, corrected for its size, and set against HSE06's band edges", "program": "VASP 6.6.1, with our DFT code for the band edges and the permittivity, and pydefect 0.10.1 for the correction", "known_error": "Twenty-nine levels of Ti to Cu, nearly all in tetrahedral semiconductors, were 0.2 eV from measured ones on average, but both in gaps of over 3.5 eV were 0.8 too high; formation energies were 0.5 eV off for Schottky and Frenkel pairs, nearly all in halides, and a like calculation of neutral oxygen vacancies was 0.8 eV off; those tests had no host whose gap r²SCAN closes."}, "notes": ["Charges from +2 to −2 were calculated, in a supercell of 48 atoms whose images lie 10.3 Å apart. There, at one mean-value k-point, away from Γ, VASP relaxed 23 defect structures with PBEsol, and then, with r²SCAN, the best at each charge that the defect held. A relaxation stops, often at its first step in the second functional, once it is predicted to gain under 4 meV more in the first or 8 meV in the second, and that gain is counted. One that runs out of steps may have up to 50 meV left. The size correction (after Kumagai and Oba) uses a static permittivity of 12.9 to 13.2 by axis, from our DFT code's perturbation theory with r²SCAN. That functional gives this crystal a direct gap of only 0.35 eV, so the permittivity is a rough one, from a coarse k-mesh that avoids the points of high symmetry.", "Where Ni has a partly filled d or f shell, its levels are less sure, since r²SCAN misplaces such a shell."], "caution": "Some of these results are doubtful; see the notes after them.", "structure": {"cell": {"a": 5.536, "c": 10.987}, "sites": [["Be", "2a", 0, 0, 0], ["Zn", "2b", 0, 0, 0.5], ["Ge", "4d", 0, 0.5, 0.25], ["As", "8i", 0.2367, 0.2367, 0.1157]], "relaxed_in": "r²SCAN", "starting_structure": "a calculated one from the Alexandria database"}, "values": {"host_band_gap_eV": 0.46, "stable_charges": [0], "transition_levels": [], "formation_energy_with_fermi_level_at_valence_band_top_eV": {"+2": 1.53, "+1": 0.81, "0": 0.81, "-1": 1.44, "-2": 2.55}, "formation_energy_with_fermi_level_in_mid_gap_eV": 0.81, "growth_for_these_energies": {"favours_the_defect": "most", "chemical_potentials_from_elements_at_0_K_eV": {"Ni": -0.53, "Zn": -0.6}, "in_equilibrium_with": ["the phases into which the crystal would decompose, in its place", "elemental Ge", "solid ZnGeAs₂ from the Materials Project", "solid NiAs₂ from the Materials Project"]}, "unpaired_electrons": {"0": 2}}, "ground_state": {"method": "r²SCAN", "program": "our DFT code", "energy_above_hull_meV_per_atom": 15, "magnetic_order": "none"}, "notes_on_the_results": {"notes": ["Aligned by the mean electrostatic potential, HSE06's valence-band top lies 0.20 eV below r²SCAN's, and its conduction-band bottom 0.17 eV above r²SCAN's, whose gap is 0.09 eV with the supercell's settings. Unless it is said below, a deep level stays put while those edges move, so its depth changes by that edge's shift.", "The defect is neutral at every Fermi level, with no level in the gap. No positive state was found to be stable in the gap (though +1 misses by under 0.01 eV). No negative state was found to be stable in the gap (though the crossing (0/−1) lies only 0.17 eV inside the conduction band).", "At a charge of 0, with two unpaired electrons and 65% of the atoms' spin on one Ni, it has 4 As at 2.32 Å, where Zn had 4 As at 2.42 Å.", "These energies put the crystal 15 meV per atom above its competing phases of other formulas, which is within the functional's error, so it is taken as level with them, which narrows the chemical potentials' range or fixes them.", "At a charge of +2, where it isn't stable, the last carriers may be the band's own, which only so small a cell holds near the defect. An electron that might trap itself beside it wasn't sought. Only the nearest neighbours are listed, so longer bonds may be left out.", "The remaining notes are on the crystal's structure and ground state.", "In r²SCAN, a gap as narrow as this crystal's is often half the real one, or less."]}, "run_times": {"this_property": ["Our DFT code, r²SCAN single point, 2 runs (8 atoms): 6 s (75 k-points) and 9 s (245 k-points) on 4 vCPUs (AMD EPYC).", "Our DFT code, r²SCAN single point with band energies, 4 runs (8 atoms, 147 k-points): from 8 s (bands at 7 k-points) to 17 s (bands at 90 k-points) on 4 vCPUs (AMD EPYC), summing to 41 s.", "Our DFT code, HSE06 single point with band energies, 2 runs (8 atoms, 5×5×5 k-mesh, bands at 3 k-points): 78 to 80 s each on 16 vCPUs (AMD EPYC).", "Our DFT code, r²SCAN DFPT permittivity and Born charges with their ground state (8 atoms, 75 k-points): 11 min on 4 vCPUs (AMD EPYC).", "Our DFT code, r²SCAN DFPT Γ-point phonons with their ground state (8 atoms, 75 k-points): 7.8 min on 16 vCPUs (AMD EPYC).", "pydefect, finite-size charge corrections, 25 runs: 2 to 3 s each on 4 vCPUs (AMD EPYC), summing to 72 s.", "Its runs, timed or not, include those on the perfect crystal, and any on an element, but not those behind its hull of competing phases."]}}